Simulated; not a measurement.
{"formula": "PbI2", "space_group": "P6_3mc", "property": "lattice thermal conductivity", "of": {"temperature_K": 300}, "method": {"name": "the phonons' Boltzmann equation with three-phonon, four-phonon and isotope scattering, and wave-like tunnelling between branches, on forces from r²SCAN+rVV10", "program": "The DFT code, phono3py 4.13 and FourPhonon 1.3, with our own scripts for the force constants", "known_error": "In our test of r²SCAN+rVV10 near 300 K on 14 crystals of layers or chains, and none of molecules, it was typically a factor of 1.4 from the measured value, and mostly too high."}, "notes": ["The conductivity is a mean over directions, for the perfect lattice as it is at 0 K, whether or not that survives to this temperature.", "The force constants were fitted to the forces in 124 randomly displaced supercells, with Born charges found by perturbation theory with r²SCAN.", "Across weak bonds the value is the least sure: in three layered crystals, other random supercells moved it by 11 to 24%, and the ratio of the best direction to the worst by up to 37%.", "The strongest bonds set the cubic forces' share, which says little of a loosely held atom.", "The carriers' medians are weighted by the heat that each mode carries, and that of the free path needn't be the product of the other two. These medians follow whichever modes still carry the heat, so more scattering can raise them.", "The carriers' speed along a direction is only its part that way, and the figures that name no direction are of the mean.", "Branches are counted from the lowest at each wavevector.", "The phonons' mesh has 1,805 wavevectors, and a listed mode's share of the heat is that of all its equivalent wavevectors together. The modes nearest Γ also stand for the longer waves that the mesh misses, so their shares, and those of the lowest frequencies, depend on the mesh. The four-phonon rates are sampled at random, so the lifetime and share of a mode that is scattered mostly that way can be far off.", "Tunnelling between branches is in the conductivity, and is left out of the shares of the heat and of the medians.", "An element's sites are numbered in the order in which the structure lists them.", "Wavevectors q are in the reciprocal axes of the conventional cell.", "The vibrations are calculated without spin–orbit coupling, which can shift them with such heavy atoms.", "The remaining notes are on the crystal's structure and ground state.", "Without spin–orbit coupling, the gap in r²SCAN+rVV10 of a halide of Tl or Pb is typically about 10% too narrow.", "With spin–orbit coupling a gap in r²SCAN+rVV10 is usually too narrow, so it needn't be nearer the real one than the gap without."], "caution": "Some of these results are doubtful; see the notes after them.", "values": {"conductivity_W_per_m_K": 0.7, "conductivity_by_axis_W_per_m_K": {"a": 0.87, "b": 0.87, "c": 0.38}, "isotopically_pure_conductivity_W_per_m_K": 0.7, "conductivity_in_100_nm_grains_W_per_m_K": 0.57, "conductivity_by_axis_within_one_100_nm_grain_W_per_m_K": {"a": 0.7, "b": 0.7, "c": 0.29}, "frequency_below_which_heat_is_carried_in_100_nm_grains_cm-1": {"50%": 27, "90%": 86}, "percent_of_heat_by_the_lowest_three_branches_in_100_nm_grains": 43, "lattice_thermal_diffusivity_mm2_per_s": 0.72, "isochoric_heat_capacity_MJ_per_m3_K": 0.97, "heat_carriers": {"median_free_path_nm": 12, "median_speed_km_per_s": 1.0, "median_lifetime_ps": 11, "percent_of_heat_capacity_that_carries_half_the_heat": 2.5}, "heat_carriers_along_the_best_direction": {"median_speed_km_per_s": 0.82, "median_lifetime_ps": 10, "percent_of_heat_capacity_that_carries_half_the_heat": 1.8}, "heat_carriers_along_the_worst_direction": {"median_speed_km_per_s": 0.76, "median_lifetime_ps": 15, "percent_of_heat_capacity_that_carries_half_the_heat": 0.41}, "frequency_below_which_heat_is_carried_cm-1": {"50%": 23, "90%": 86}, "percent_of_heat_by_frequency_cm-1": {"0 to 10": 21, "10 to 20": 23, "20 to 30": 19, "30 to 40": 16, "40 to 50": 3, "50 to 60": 0, "60 to 70": 2, "70 to 80": 3, "80 to 90": 6, "90 to 100": 3, "over 100": 3}, "percent_of_heat_by_branch": {"1": 11, "2": 18, "3": 22, "4": 12, "5": 12, "6": 8, "7 to 18": 17}, "modes_that_carry_the_most_heat": [{"branch": 3, "at": "q = (1/19, 0, 0)", "equivalent_wavevectors": 6, "frequency_cm-1": 10, "speed_km_per_s": 2.0, "lifetime_ps": 100, "percent_of_heat": 6.0}, {"branch": 2, "at": "q = (1/19, 0, 1/5)", "equivalent_wavevectors": 12, "frequency_cm-1": 7, "speed_km_per_s": 1.0, "lifetime_ps": 110, "percent_of_heat": 3.2}, {"branch": 2, "at": "q = (1/19, 0, 0)", "equivalent_wavevectors": 6, "frequency_cm-1": 5, "speed_km_per_s": 1.0, "lifetime_ps": 170, "percent_of_heat": 2.6}, {"branch": 14, "at": "q = (1/19, 0, 1/5)", "equivalent_wavevectors": 12, "frequency_cm-1": 86, "speed_km_per_s": 6.8, "lifetime_ps": 3.1, "percent_of_heat": 2.6}, {"branch": 3, "at": "q = (1/19, 0, 1/5)", "equivalent_wavevectors": 12, "frequency_cm-1": 12, "speed_km_per_s": 1.8, "lifetime_ps": 26, "percent_of_heat": 2.4}, {"branch": 5, "at": "q = (2/19, 1/19, 1/5)", "equivalent_wavevectors": 24, "frequency_cm-1": 25, "speed_km_per_s": 1.6, "lifetime_ps": 17, "percent_of_heat": 1.6}, {"branch": 3, "at": "q = (0, 0, 1/5)", "equivalent_wavevectors": 2, "frequency_cm-1": 8, "speed_km_per_s": 1.7, "lifetime_ps": 87, "percent_of_heat": 1.5}, {"branch": 1, "at": "q = (1/19, 0, 1/5)", "equivalent_wavevectors": 12, "frequency_cm-1": 6, "speed_km_per_s": 0.99, "lifetime_ps": 54, "percent_of_heat": 1.4}], "heat_capacity_weighted_anharmonic_linewidth_percent_of_frequency": 4.7, "cubic_forces_at_classical_thermal_displacements_percent_of_harmonic": 27, "four_phonon_percent_of_heat_carrying_phonons_scattering": 21, "tunnelling_percent_of_conductivity": 8}, "structure": {"cell": {"a": 4.559, "c": 14.138}, "sites": [["Pb", "2b", "1/3", "2/3", 0], ["I", "2a", 0, 0, 0.1331], ["I", "2b", "1/3", "2/3", 0.3669]], "relaxed_in": "r²SCAN+rVV10", "starting_structure": "a measured one from the Crystallography Open Database"}, "ground_state": {"method": "r²SCAN+rVV10", "program": "dft", "energy_above_hull_meV_per_atom": 0, "magnetic_order": "none"}, "notes_on_the_results": {"notes": ["The conductivity would be 30% higher without four-phonon scattering, and 4% lower in the relaxation-time approximation.", "Our own correction for the longest sound waves, which phono3py's mesh samples poorly, gives 7% of the conductivity.", "The grains' walls are taken to scatter every phonon. The conductivity in grains includes 0.05 W/(m K) of tunnelling, which was calculated again with the walls' scattering added to the modes' widths. The values by axis within one grain include tunnelling.", "Tunnelling isn't calculated again for the mean values without four-phonon scattering and with one isotope of each element, but is held at 0.05 W/(m K).", "By the fitted force constants, the lowest optical mode at Γ is 15 cm⁻¹, moving the atoms mostly perpendicular to c, with 53% of its kinetic energy on Pb and 47% on I (24% on I2 and 24% on I1); and the lowest mode of the waves that double the cell, at A, is 11 cm⁻¹, moving the atoms mostly perpendicular to c, with 51% of its kinetic energy on I (26% on I1 and 26% on I2) and 49% on Pb. Under 40 cm⁻¹ the fit can be off by tens of cm⁻¹, and can hide a weak instability. A mode can be low because its atoms are heavy, so these shares needn't show which atom is held most loosely.", "At 300 K its phonons are strongly damped. Heat then also shifts their frequencies, which is left out, and can change the value by a third or more.", "A separate calculation of its harmonic spectrum, by frozen waves, found no imaginary mode at its own wavevectors."]}, "run_times": {"this_property": ["Drawing of randomly displaced supercells: 1 s on 4 vCPUs (AMD EPYC).", "r²SCAN+rVV10 single point, 124 runs: from 10 s (18 atoms, 3 k-points) to 32 s (24 atoms, 6 k-points) on 4 vCPUs (Intel Xeon), summing to 41 min.", "r²SCAN+rVV10 single point, 4 runs: from 9 s (30 atoms, 8 k-points) to 16 s (18 atoms, 16 k-points) on 16 vCPUs, summing to 52 s.", "r²SCAN DFPT permittivity and Born charges with their ground state (6 atoms, 72 k-points, further k-points of its own for the field's response): 35 s on 4 vCPUs (Intel Xeon).", "phono3py and FourPhonon, phonon Boltzmann transport with three-phonon scattering and randomly sampled four-phonon processes, after a fit of force constants to given forces (6 atoms, 1,805 three-phonon q-points): 3.4 min on 16 vCPUs (AMD EPYC).", "Together these used 3.9 vCPU-hours."]}}